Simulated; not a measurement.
{"formula": "InCmS3", "space_group": "Pmc2_1", "property": "band gap", "method": {"name": "HSE06, without phonons or spin–orbit coupling, but for the values that name the coupling", "program": "dft", "known_error": "We have no test on such magnets, and in our tests on four magnetic dioxides of actinides HSE06 missed the measured gap by 0.3 eV on average."}, "notes": ["Whether the gap is direct is judged in the zone of the magnetic cell, which is twice as large as the crystal's primitive cell and folds its bands.", "That is with the moments along c, and is only an estimate, since a magnet's band edges may be other states in the two methods.", "The remaining notes are on the crystal's structure and ground state.", "Nearly all the compounds of Cm from which the hull is built are copies of like elements' compounds, so a missing competing phase is likelier than usual.", "r²SCAN can choose the wrong magnetic order, or give one to a crystal that really has none."], "structure": {"cell": {"a": 4.019, "b": 8.391, "c": 6.925}, "sites": [["In", "2a", 0, 0.1523, 0], ["Cm", "2b", 0.5, 0.3872, 0.4351], ["S", "2a", 0, 0.1328, 0.3673], ["S", "2a", 0, 0.4634, 0.1533], ["S", "2b", 0.5, 0.2515, 0.8246]], "relaxed_in": "r²SCAN", "starting_structure": "a guess, made by putting other elements into another crystal's structure, with its cell estimated from like compounds, by learned potentials and a fit to DFT's volumes"}, "values": {"band_gap_eV": 2.34, "gap_type": "direct", "least_direct_gap_eV": 2.34, "band_gap_with_spin_orbit_eV": 2.3}, "ground_state": {"method": "r²SCAN", "program": "dft", "energy_above_hull_meV_per_atom": 19, "band_gap_eV": 1.83, "band_gap_with_spin_orbit_eV": 1.79, "magnetic_order": "antiferromagnetic"}, "notes_on_the_results": {"notes": ["The gap with spin–orbit coupling is HSE06's, less the 0.04 eV that the coupling takes from the gap in r²SCAN on this structure."]}, "run_times": {"this_property": ["HSE06 single point with band energies (20 atoms, 18 k-points, bands at 6 k-points, spin-polarised): 12 min on 16 vCPUs (Intel Xeon)."]}}